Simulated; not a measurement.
{"material": "amorphous SiO₂/largely crystalline HfO₂ with an oxide layer of 75% Tb and 25% Mg", "family": "dipole layers between amorphous silica and largely crystalline hafnia", "design": {"dopant": "Tb", "codopant": "Mg", "share": 25}, "added_cations_1e14_per_cm2": {"Mg": 1.81, "Tb": 5.44}, "method": "Learned potentials made this structure. NEP89 quenched the two films, and PET-MAD relaxed them, and then, with every mass set to 25 u, melted the middle of the stack at 5000 K, held it at 3200 K for 4.5 ps, cooled it to 1400 K in 9 ps and then to 100 K, and relaxed it. r²SCAN in our DFT code at 500 eV (PAW, Γ point, dipole correction) then relaxed it for up to 12 steps, towards 0.12 eV/Å. Atoms tagged 0 stayed where the potentials put them, and those tagged 2 moved as one body. The undoped stacks' and crystalline oxides' values were calculated beforehand in our DFT code, with the same PAW files. A threshold shift is the vacuum step of a blank, which is the same stack with a layer of HfO₂, less this stack's. The learned potential is poor for open 4f shells, so it melted Y in place of Tb, and only the DFT relaxation tells the two apart. There Tb is trivalent, with its 4f electrons held in the core, so their levels are left out of the gap.", "check_against_measurements": "This method missed its check: for six elements, differences between mean shifts were 0.32 V off, where 0.25 was allowed and predicting no change gives 0.44. That supports a large change's direction, and not its size. The other quantities are unchecked. No measured shift was compared for Tb.", "limits": "There is no silicon channel, gate metal or fixed charge, and the layer was put at the interface by hand. The potentials have no explicit long-range electrostatics. PET-MAD's energies favour large dipoles more than r²SCAN's do, so it probably exaggerates differences between layers. The slab's free faces can set its gap. The melt's height is fixed by an assumed volume for each oxide, which the added thickness mostly repeats.", "note": "This is one small glass. Its step scatters from glass to glass by 0.6 to 1.2 V, depending on the layer, so only the mean of many is a prediction. A state's shares are as our DFT code divides it among the atoms, and another division would give other shares.", "caution": "Some of these results are doubtful; see the notes after them.", "zero_of_the_shifts": "The blank only adds HfO₂ to HfO₂, which should shift nothing, yet its vacuum step lies 0.26 ± 0.05 V from that of the stack with no layer, for an unknown cause. So the zero of these shifts is unsure by about that much, and those from the blank were mostly more negative than the measured ones.", "threshold_shift_of_all_cells_V": {"mean": -0.389, "standard_error": 0.071, "cells": 128, "mean_from_the_stack_with_no_layer": -0.124}, "r2SCAN": {"vacuum_step_hafnia_less_silica_eV": -1.486, "slab_gap_eV": 4.39, "highest_filled_state_shares": {"O": 0.96, "Si": 0.03, "Hf": 0.0, "Mg": 0.0, "Tb": 0.01}, "lowest_empty_state_shares": {"O": 0.49, "Si": 0.01, "Hf": 0.45, "Mg": 0.01, "Tb": 0.05}, "threshold_shift_V": 0.196, "largest_force_left_eV_per_angstrom": 0.105, "dopants": {"Mg": {"effective_coordination_number": 4.45, "oxygen_bond_angstrom": 2.017, "share_of_its_oxygens_on_Si": 0.33, "share_of_its_oxygens_on_Hf": 0.56}, "Tb": {"effective_coordination_number": 5.46, "oxygen_bond_angstrom": 2.275, "share_of_its_oxygens_on_Si": 0.44, "share_of_its_oxygens_on_Hf": 0.63}}, "Si_O_Si_bridges": 42, "oxygens_on_one_Si": 12, "O_O_bonds": 0}, "structure_from_the_learned_potentials": {"cell_angstrom": [10.5, 10.5, 29.0], "elements": "O Si O Si O O O Si Si Si Si O O O O O O O Si O O O O O O O O Si Si O O O Si Si Si Si O O O O O Si O Si Si O O Si O O O Si Si Si O O Si O O O O O O O O O O Si Si O O Si O O O Hf Hf O O O O Hf Hf O O Hf O O O Hf Hf O Hf O O O O O O Hf Hf Hf O Hf Hf O O O O O O O O O Hf Hf Hf O O O O Hf Hf O O O Hf O O Hf O Hf Hf O Hf O O O O Hf O O O O Mg Tb O O Tb O O O O O O O Mg Tb Tb O O Tb Tb", "tags": "0001110010001000011100110010001011000011000011100001111111001111101111101221112211222212211111211122221112111111111222212222221111212121221222221111111111111111111", "positions_angstrom": [[5.39, 8.342, 5.83], [2.246, 3.444, 5.914], [2.34, 6.485, 7.898], [3.579, 8.972, 10.91], [9.257, 5.239, 10.673], [5.115, 0.212, 14.486], [1.194, 2.421, 5.196], [0.856, 8.887, 6.412], [7.858, 4.608, 10.141], [4.861, 2.137, 6.528], [2.404, 6.354, 6.269], [0.125, 1.775, 7.521], [9.689, 9.219, 10.408], [1.341, 10.381, 5.975], [5.27, 7.155, 8.146], [6.27, 3.005, 6.54], [5.158, 4.375, 8.389], [3.493, 2.832, 10.395], [2.559, 1.492, 10.708], [6.2, 6.76, 13.342], [3.773, 2.955, 5.621], [7.704, 4.504, 8.424], [8.305, 7.914, 12.21], [8.432, 5.422, 13.249], [3.962, 6.274, 5.9], [1.108, 8.76, 8.01], [2.494, 8.083, 10.081], [6.443, 4.4, 7.393], [5.823, 9.786, 6.444], [7.312, 9.922, 5.855], [7.7, 0.466, 10.385], [1.628, 7.661, 5.674], [7.525, 6.457, 12.425], [7.059, 1.817, 11.012], [0.986, 2.712, 8.501], [5.941, 8.342, 9.001], [6.418, 5.698, 6.401], [5.719, 9.681, 8.072], [3.407, 0.108, 10.662], [3.045, 8.87, 15.364], [4.353, 1.982, 8.079], [0.433, 1.247, 6.018], [5.031, 0.62, 5.97], [8.786, 10.09, 6.407], [9.698, 8.81, 12.022], [5.054, 8.554, 10.355], [1.775, 0.937, 16.577], [1.553, 7.498, 8.911], [9.752, 8.802, 6.144], [9.444, 0.815, 5.556], [1.853, 4.984, 5.579], [5.66, 6.404, 14.827], [0.281, 5.17, 10.145], [0.524, 0.847, 13.135], [3.362, 8.721, 12.492], [1.677, 1.435, 12.089], [5.739, 1.66, 13.984], [5.949, 2.419, 10.024], [0.121, 3.906, 9.148], [8.699, 10.322, 8.023], [7.503, 8.397, 9.37], [6.93, 5.676, 11.008], [4.469, 2.662, 13.998], [0.365, 6.618, 9.468], [1.453, 1.605, 9.561], [2.088, 3.343, 7.513], [1.166, 4.866, 11.422], [8.426, 9.757, 9.532], [4.677, 3.008, 9.26], [8.071, 3.129, 10.934], [5.148, 3.268, 17.236], [5.295, 6.881, 6.544], [8.81, 7.361, 19.367], [7.763, 0.569, 23.8], [7.435, 9.319, 21.986], [5.211, 5.977, 19.476], [9.734, 2.262, 19.789], [6.195, 7.618, 20.209], [10.204, 0.574, 23.749], [4.906, 9.326, 21.79], [9.521, 0.798, 16.309], [10.453, 5.627, 16.099], [1.072, 4.069, 22.275], [2.512, 4.068, 23.802], [4.953, 7.574, 23.748], [8.909, 5.819, 23.375], [1.83, 3.864, 16.463], [7.763, 4.069, 23.804], [2.186, 2.319, 21.987], [0.224, 2.273, 16.058], [7.662, 7.544, 17.557], [1.348, 10.45, 14.173], [7.136, 3.474, 16.488], [6.004, 0.67, 20.115], [2.513, 0.568, 23.801], [1.108, 7.322, 16.169], [4.193, 7.823, 18.68], [8.943, 0.442, 19.521], [7.435, 2.321, 21.988], [3.657, 5.819, 23.376], [3.658, 9.318, 23.375], [6.322, 4.071, 22.276], [6.067, 7.601, 15.888], [9.833, 5.688, 19.783], [10.077, 9.19, 19.512], [2.185, 9.319, 21.987], [6.615, 5.908, 18.12], [0.548, 5.56, 18.123], [8.803, 4.018, 19.633], [3.266, 2.441, 19.031], [0.519, 2.374, 18.24], [5.85, 4.076, 20.069], [6.141, 4.94, 15.405], [3.356, 5.382, 18.738], [1.992, 3.95, 18.533], [1.072, 0.569, 22.276], [8.909, 2.32, 23.377], [10.204, 4.075, 23.745], [10.158, 2.326, 21.791], [7.24, 2.133, 18.04], [7.764, 7.569, 23.801], [1.073, 7.57, 22.273], [8.908, 9.319, 23.376], [2.513, 7.568, 23.799], [10.157, 9.328, 21.79], [10.156, 5.828, 21.79], [5.302, 9.343, 19.57], [1.26, 9.364, 18.245], [0.94, 0.578, 20.15], [2.183, 0.742, 18.508], [2.185, 5.818, 21.987], [5.429, 2.398, 19.131], [6.322, 7.569, 22.275], [0.038, 2.234, 13.918], [6.322, 0.569, 22.275], [9.23, 9.054, 17.606], [7.435, 5.818, 21.989], [10.204, 7.574, 23.746], [6.573, 9.373, 17.916], [3.658, 2.318, 23.377], [4.908, 2.325, 21.793], [4.953, 4.073, 23.748], [4.954, 0.571, 23.747], [4.906, 5.828, 21.792], [8.115, 0.305, 17.709], [0.54, 9.537, 16.108], [9.295, 3.786, 16.234], [0.867, 4.077, 20.208], [2.129, 7.302, 18.253], [0.838, 7.503, 20.101], [0.413, 8.026, 12.711], [4.02, 6.134, 14.741], [0.782, 5.387, 14.312], [8.794, 6.622, 16.264], [9.781, 10.412, 12.623], [4.039, 10.449, 18.309], [3.278, 10.165, 13.837], [4.844, 9.414, 16.3], [2.127, 7.29, 13.928], [6.864, 2.16, 15.08], [6.482, 1.56, 12.51], [3.951, 4.02, 15.524], [10.13, 4.285, 12.846]]}, "structure_after_r2SCAN": {"cell_angstrom": [10.5, 10.5, 29.0], "elements": "O Si O Si O O O Si Si Si Si O O O O O O O Si O O O O O O O O Si Si O O O Si Si Si Si O O O O O Si O Si Si O O Si O O O Si Si Si O O Si O O O O O O O O O O Si Si O O Si O O O Hf Hf O O O O Hf Hf O O Hf O O O Hf Hf O Hf O O O O O O Hf Hf Hf O Hf Hf O O O O O O O O O Hf Hf Hf O O O O Hf Hf O O O Hf O O Hf O Hf Hf O Hf O O O O Hf O O O O Mg Tb O O Tb O O O O O O O Mg Tb Tb O O Tb Tb", "tags": "0001110010001000011100110010001011000011000011100001111111001111101111101221112211222212211111211122221112111111111222212222221111212121221222221111111111111111111", "positions_angstrom": [[5.39, 8.342, 5.83], [2.246, 3.444, 5.914], [2.34, 6.485, 7.898], [3.594, 8.973, 10.877], [9.272, 5.256, 10.632], [5.154, 0.188, 14.367], [1.194, 2.421, 5.196], [0.856, 8.887, 6.412], [7.88, 4.599, 10.109], [4.861, 2.137, 6.528], [2.404, 6.354, 6.269], [0.125, 1.775, 7.521], [9.733, 9.186, 10.318], [1.341, 10.381, 5.975], [5.27, 7.155, 8.146], [6.27, 3.005, 6.54], [5.158, 4.375, 8.389], [3.561, 2.838, 10.4], [2.618, 1.503, 10.653], [6.194, 6.801, 13.178], [3.773, 2.955, 5.621], [7.704, 4.504, 8.424], [8.314, 7.93, 12.111], [8.437, 5.444, 13.178], [3.962, 6.274, 5.9], [1.108, 8.76, 8.01], [2.498, 8.074, 10.078], [6.443, 4.4, 7.393], [5.823, 9.786, 6.444], [7.312, 9.922, 5.855], [7.748, 0.447, 10.343], [1.628, 7.661, 5.674], [7.548, 6.472, 12.327], [7.119, 1.805, 10.941], [0.986, 2.712, 8.501], [5.941, 8.342, 9.001], [6.418, 5.698, 6.401], [5.719, 9.681, 8.072], [3.438, 0.106, 10.634], [3.009, 8.864, 15.274], [4.353, 1.982, 8.079], [0.433, 1.247, 6.018], [5.031, 0.62, 5.97], [8.786, 10.09, 6.407], [9.707, 8.811, 11.93], [5.07, 8.547, 10.352], [1.858, 0.957, 16.303], [1.553, 7.498, 8.911], [9.752, 8.802, 6.144], [9.444, 0.815, 5.556], [1.853, 4.984, 5.579], [5.695, 6.391, 14.658], [0.294, 5.207, 10.087], [0.521, 0.852, 12.965], [3.396, 8.72, 12.451], [1.67, 1.502, 11.975], [5.775, 1.627, 13.86], [6.025, 2.422, 9.946], [0.121, 3.906, 9.148], [8.699, 10.322, 8.023], [7.508, 8.376, 9.345], [6.941, 5.669, 10.934], [4.488, 2.599, 13.8], [0.32, 6.645, 9.402], [1.535, 1.591, 9.489], [2.088, 3.343, 7.513], [1.208, 4.927, 11.34], [8.441, 9.727, 9.5], [4.717, 3.006, 9.247], [8.13, 3.124, 10.902], [5.207, 3.269, 17.022], [5.295, 6.881, 6.544], [8.906, 7.353, 19.129], [7.873, 0.555, 23.5], [7.544, 9.305, 21.687], [5.313, 5.938, 19.161], [9.81, 2.249, 19.512], [6.287, 7.582, 19.9], [10.313, 0.56, 23.449], [5.016, 9.312, 21.491], [9.583, 0.794, 16.103], [10.472, 5.606, 15.863], [1.182, 4.055, 21.976], [2.622, 4.054, 23.502], [5.063, 7.56, 23.449], [9.018, 5.805, 23.076], [1.86, 3.856, 16.208], [7.872, 4.055, 23.504], [2.295, 2.305, 21.688], [0.276, 2.268, 15.844], [7.736, 7.541, 17.33], [1.373, 10.457, 13.966], [7.195, 3.515, 16.305], [6.112, 0.645, 19.844], [2.622, 0.554, 23.502], [1.123, 7.288, 15.893], [4.341, 7.825, 18.315], [9.041, 0.423, 19.255], [7.545, 2.306, 21.688], [3.767, 5.804, 23.077], [3.768, 9.304, 23.076], [6.432, 4.057, 21.977], [6.137, 7.568, 15.717], [9.939, 5.68, 19.501], [10.165, 9.166, 19.233], [2.294, 9.305, 21.687], [6.749, 5.819, 17.847], [0.64, 5.561, 17.846], [8.908, 4.019, 19.337], [3.33, 2.443, 18.768], [0.606, 2.367, 17.986], [5.937, 4.061, 19.797], [6.183, 4.922, 15.174], [3.458, 5.377, 18.408], [2.075, 3.956, 18.256], [1.181, 0.555, 21.976], [9.018, 2.306, 23.077], [10.313, 4.06, 23.446], [10.267, 2.312, 21.492], [7.312, 2.14, 17.826], [7.873, 7.555, 23.501], [1.182, 7.555, 21.974], [9.018, 9.305, 23.076], [2.622, 7.554, 23.5], [10.266, 9.314, 21.49], [10.266, 5.814, 21.49], [5.401, 9.33, 19.312], [1.326, 9.375, 17.968], [1.036, 0.579, 19.872], [2.256, 0.749, 18.226], [2.295, 5.804, 21.687], [5.485, 2.376, 18.89], [6.432, 7.555, 21.976], [0.004, 2.212, 13.744], [6.431, 0.555, 21.975], [9.295, 9.028, 17.35], [7.545, 5.804, 21.69], [10.313, 7.56, 23.446], [6.676, 9.379, 17.684], [3.767, 2.304, 23.078], [5.017, 2.311, 21.493], [5.062, 4.059, 23.448], [5.063, 0.557, 23.448], [5.016, 5.814, 21.492], [8.17, 0.308, 17.463], [0.574, 9.52, 15.849], [9.34, 3.777, 16.023], [0.963, 4.078, 19.926], [2.241, 7.313, 17.897], [0.961, 7.492, 19.8], [0.415, 8.048, 12.631], [4.058, 6.145, 14.608], [0.813, 5.335, 14.1], [8.841, 6.634, 16.02], [9.765, 10.421, 12.494], [4.113, 10.452, 18.098], [3.293, 10.176, 13.761], [4.884, 9.354, 16.148], [2.156, 7.23, 13.766], [6.895, 2.169, 14.926], [6.53, 1.505, 12.409], [3.982, 3.995, 15.31], [10.1, 4.235, 12.69]]}, "notes_on_the_results": {"known_limit": "Where our DFT code holds a lanthanide's 4f shell in the core, it uses pslibrary's PAW files with an added f projector. That projector was set by agreement with VASP, so a repeat in VASP isn't wholly independent. "}, "run_times": ["melt and quench of 2 cells with the learned potential PET-MAD, 64 runs (163 atoms): 2,876 to 5,284 s each on 4 vCPUs (AMD EPYC, Intel Xeon).", "r²SCAN relaxation in our DFT code, 128 runs (163 atoms): 132 to 1,214 s each on 16 vCPUs (AMD EPYC, Intel Xeon).", "HSE06 single point in our DFT code, 4 runs (163 atoms): 536 to 1,090 s each on 16 vCPUs (AMD EPYC, Intel Xeon)."]}